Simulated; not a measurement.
{"formula": "Ca(OH)2", "space_group": "P2_1/c", "property": "Bader charges", "method": {"name": "r²SCAN, with Bader's analysis of the density", "program": "our DFT code", "known_error": "In our tests on over 100 crystals, our DFT code's and VASP's mean charges of an element differed by 0.01 e in the median, and by about 0.3 e at most, in perchlorates, where our DFT code's match a calculation with all the electrons."}, "notes": ["Sites are numbered by element in the order of the structure's list, and are given only where an element's atoms differ by 0.05 e or more.", "A Bader charge is not an oxidation state: in a salt it's usually smaller, and in an alloy it also counts how the atoms share the space.", "Our own script averages the atoms' charges, and gives any maximum of the density on a bond between two like atoms of a non-metal or metalloid to those atoms.", "The remaining notes are on the crystal's structure and ground state.", "A real form can lie above another if it is made at high pressure or temperature. DFT can also misrank two forms, as r²SCAN puts rutile above anatase, and hcp Co above bcc.", "The gap in r²SCAN is typically 20 to 30% too narrow, by our tests."], "structure": {"cell": {"a": 5.416, "b": 6.056, "c": 5.969, "beta": 104.41}, "sites": [["Ca", "4e", 0.1873, 0.0701, 0.3122], ["O", "4e", 0.0928, 0.739, 0.5051], ["O", "4e", 0.4267, 0.1224, 0.7213], ["H", "4e", 0.2747, 0.723, 0.5767], ["H", "4e", 0.3677, 0.5002, 0.2976]], "relaxed_in": "r²SCAN", "starting_structure": "a calculated one from the Materials Project"}, "values": {"mean_charges_e": {"Ca": 1.62, "O": -1.36, "H": 0.55}, "charges_of_unlike_sites_e": {"O1": -1.39, "O2": -1.33}, "mean_basin_volumes_Å3": {"Ca": 11.7, "O": 15.6, "H": 2.2}}, "ground_state": {"method": "r²SCAN", "program": "our DFT code", "energy_above_hull_meV_per_atom": 20, "magnetic_order": "none"}, "notes_on_the_results": {"notes": ["The remaining notes are on the crystal's structure and ground state.", "The crystal lies 20 meV per atom above another structure of this formula, a measured one (COD 1001769) in space group P-3m1."]}, "run_times": {"this_property": ["Our DFT code, r²SCAN single point with Bader charges (20 atoms, 192 k-points): 8 s on 16 vCPUs (AMD EPYC)."]}}